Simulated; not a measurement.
{"formula": "RbCo2F6", "space_group": "C2/m", "property": "orbital make-up of the electronic states", "method": {"name": "r²SCAN+U (U = 2.3 eV on Co), with Löwdin's projections of the states", "program": "our DFT code", "known_error": "In our tests on eleven compounds of Cr to Ni, VASP's U, which acts on other orbitals than our DFT code's, gave the d states 1 to 9 points more of the valence edge, in one made the lowest empty state another band's, and moved the d states' centre up by up to 0.4 eV and the anion's p down by up to 0.6 in the five where those were compared, while another choice of orbitals often changes a share by 10 to 60% of itself."}, "notes": ["Our DFT code projects the states on free atoms' orbitals, made orthogonal by Löwdin's method, and our own script averages over energy, so counts and shares are approximate.", "A shell's centre is the mean energy of the middle 80% of its filled states, over all its element's atoms, and its marks are the means around their 10% and 90% points. Its count includes its share of the bonds, so a formally empty shell has one too.", "What a shell has below the lowest energy that is counted, as in the 2s bands of N, O and F, is left out, so its count can be short.", "Energies are from the valence-band top, and states are counted down to −12 eV, or −17 for Rb 4p. A shell may have gaps between its marks, so its centre is a mean and needn't be a level. Weight in a distant band can pull a mark far out, and the centre too.", "The U lowers the filled states of the shell that it acts on and raises the empty ones, so these figures depend on its size.", "The shares of the highest filled and the lowest empty state are means over any states that are degenerate with them. Those within 0.3 eV can differ, since a flatter band nearby can outweigh that state.", "The rest of the states lies in shells that aren't named, such as most elements' outer s, or in no orbital, as between the atoms. Most metals' empty p shells aren't projected on, so their neighbours' counts and shares take in part of that weight.", "These states are calculated without spin–orbit coupling, which would split Rb 4p.", "The remaining notes are on the crystal's structure and ground state.", "In our tests on five chlorides and bromides, the gap in r²SCAN with a U was up to 1.5 eV too narrow. We have tested no fluoride, whose gap may be several eV too narrow.", "r²SCAN+U can choose the wrong magnetic order, or give one to a crystal that really has none.", "With a U, an order of the d orbitals can distort a crystal far more than it really does."], "caution": "The crystal's structure or ground state is in some doubt; see the notes after the results.", "structure": {"cell": {"a": 13.13, "b": 9.24, "c": 5.312, "beta": 113.73}, "sites": [["Rb", "2a", 0, 0, 0], ["Rb", "2d", 0, 0.5, 0.5], ["Co", "8j", 0.2499, 0.1669, 0.7493], ["F", "4i", 0.1622, 0, 0.7807], ["F", "4i", 0.3382, 0, 0.7242], ["F", "8j", 0.1576, 0.1963, 0.3519], ["F", "8j", 0.1594, 0.307, 0.8497]], "relaxed_in": "r²SCAN+U (U = 2.3 eV on Co)", "starting_structure": "a calculated one from the Alexandria database"}, "values": {"filled_shells": {"Rb 4p": {"electrons_per_atom": 6.0, "centre_eV": -8.63, "lower_mark_eV": -8.7, "upper_mark_eV": -8.2}, "Co 3d": {"electrons_per_atom": 6.9, "centre_eV": -4.16, "lower_mark_eV": -6.7, "upper_mark_eV": -1.0}, "F 2p": {"electrons_per_atom": 5.7, "centre_eV": -3.93, "lower_mark_eV": -5.9, "upper_mark_eV": -2.3}}, "shares_within_0.3_eV_of_the_valence_band_top_percent": {"Co 3d": 87, "F 2p": 12}, "shares_within_0.3_eV_of_the_conduction_band_bottom_percent": {"Co 3d": 80, "F 2p": 19, "the rest": 1}, "shares_of_the_highest_filled_state_percent": {"Co 3d": 83, "F 2p": 17}, "shares_of_the_lowest_empty_state_percent": {"Co 3d": 83, "F 2p": 16, "the rest": 1}}, "ground_state": {"method": "r²SCAN+U", "program": "our DFT code", "energy_above_hull_meV_per_atom": 47, "magnetic_order": "antiferromagnetic"}, "notes_on_the_results": {"notes": ["The highest energy at which Rb 4p holds most of the states is −8.54 eV, and the next band begins 1.45 eV above that.", "The remaining notes are on the crystal's structure and ground state.", "The crystal's structure is within 0.1 Å of space group P-31m.", "The crystal's relaxation began in space group P-31m with 9 atoms in the primitive cell, and didn't keep that symmetry.", "Another structure of this formula, one built by analogy in space group Fd-3m, lies 21 meV per atom below the crystal.", "The electrons with a U may settle in several states, and this is the lowest that a search found in this cell."]}, "run_times": {"this_property": ["Our DFT code, r²SCAN+U single point with density of states (36 atoms, 48 k-points, 384-point k-mesh for the density of states, spin-polarised): 3.5 min on 16 vCPUs (Intel Xeon)."]}}